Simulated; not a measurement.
{"formula": "Cs2HgCl2F2", "space_group": "I4/mmm", "property": "effective masses", "method": {"name": "r²SCAN+rVV10 without spin–orbit coupling or phonons, as the bare bands' conductivity masses, averaged over each edge's carriers at 300 K", "program": "The DFT code and BoltzTraP2 26.3.1", "known_error": "In our tests against HSE06 with spin–orbit coupling, r²SCAN's mean masses were 8% off for the electrons of 12 semiconductors and 13% off for the holes of nine, which were mostly too light."}, "notes": ["A carrier's mass is the harmonic mean over directions.", "The distance to the next band is the least at one k-point, among the states within 0.1 eV of the edge.", "Spin–orbit coupling on its heavy atoms can change the masses markedly.", "Values are capped at 50 mₑ. A heavier mass is only rough, and the interpolation's noise can make it far too light.", "Coordinates of k are in the reciprocal axes of the conventional cell.", "The remaining notes are on the crystal's structure and ground state.", "The gap of a halide in r²SCAN+rVV10 is typically 25 to 35% too narrow, by our tests."], "values": {"electron_mass_mₑ": 0.58, "electron_masses_by_direction_mₑ": {"in the ab plane": 0.75, "along c": 0.4}, "electron_density_of_states_mass_mₑ": 0.59, "effective_density_of_conduction_states_at_300_K_per_cm3": 1.1e+19, "conduction_bottom_at": "Γ", "distance_to_the_next_conduction_band_eV": 3.56, "hole_mass_mₑ": 2.7, "hole_masses_by_direction_mₑ": {"in the ab plane": 1.8, "along c": "over 50"}, "hole_density_of_states_mass_mₑ": 4.7, "effective_density_of_valence_states_at_300_K_per_cm3": 2.5e+20, "valence_top_at": "zone-boundary point k = (0.5, 0.5, 0.5)", "distance_to_the_next_valence_band_eV": 0.39}, "structure": {"cell": {"a": 4.865, "c": 15.812}, "sites": [["Cs", "4e", 0, 0, 0.3784], ["Hg", "2a", 0, 0, 0], ["Cl", "4e", 0, 0, 0.1578], ["F", "4c", 0, 0.5, 0]], "relaxed_in": "r²SCAN+rVV10", "starting_structure": "a calculated one, made by putting other elements into a structure from the Materials Project or the Crystallography Open Database and relaxing it with the learned potential PET-OMat"}, "ground_state": {"method": "r²SCAN+rVV10", "program": "dft", "energy_above_hull_meV_per_atom": 0, "magnetic_order": "none"}, "notes_on_the_results": {"notes": ["Holes, whose edge lies at the zone-boundary point k = (0.5, 0.5, 0.5): 1.83 mₑ in the ab plane and 250 along c, with a harmonic mean of 2.74. Their density-of-states mass, with all bands and valleys, is 4.67 mₑ. At the edge's own wavevector, the next band lies 0.39 eV lower. Among the states within 0.1 eV of the edge, that vertical distance is no smaller."]}, "run_times": {"this_property": ["r²SCAN+rVV10 single point with band energies, 2 runs (7 atoms, 75 k-points): 12 s (bands at 38 k-points) and 15 s (bands at 34 k-points) on 4 vCPUs (Intel Xeon).", "r²SCAN+rVV10 single point with band energies, 4 runs (7 atoms, 75 k-points): from 6 s (bands at 320 k-points) to 14 s (bands at 183 k-points) on 16 vCPUs (Intel Xeon), summing to 40 s.", "BoltzTraP2, band interpolation and Boltzmann transport (7 atoms, 3 bands, 471 irreducible k-points): 12 s on 4 vCPUs (Intel Xeon).", "Together these used 13 vCPU-minutes."]}}